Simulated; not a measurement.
{"formula": "Ca2FeAl2Si3O12(OH)", "space_group": "P2_1/m", "property": "electric field gradients and quadrupole couplings", "method": {"name": "r²SCAN+U (U = 2.5 eV on Fe)", "program": "dft", "known_error": "In our tests on 74 crystals, none a known magnet or with a U, 83 quadrupole couplings lay typically 10% from the measured ones, but small ones can be far off, and in four salts with nearly degenerate d orbitals Fe's Mössbauer splittings were mostly 1.6 to 3 times too large."}, "notes": ["The gradients are for atoms at rest. Vzz is the tensor's principal value of largest size. A coupling is the size of eQVzz/h, for the isotope's tabulated quadrupole moment Q (Stone, IAEA, INDC(NDS)-0833, 2021). A site's number counts its element's sites in the structure's order.", "The gradients are those of the magnetic state, whose order, uneven filling of the orbitals or slight distortion can give a site a gradient or an asymmetry that the structure's symmetry forbids. Where it makes a site's atoms differ, the largest is given. An NQR line leaves out the hyperfine field of that order, which would split it.", "Our tests had no ²H. Where water or a CH₃, NH₃ or NH₄ group turns, a measured coupling is an average, and can be far smaller.", "The remaining notes are on the crystal's structure and ground state.", "In our tests on oxides, the gap in r²SCAN with a U missed measured ones by 0.5 eV on average, and was about as often too wide as too narrow.", "r²SCAN+U can choose the wrong magnetic order, or give one to a crystal that really has none."], "caution": "Some of these results are doubtful; see the notes after them.", "values": {"sites": {"Ca1": {"Vzz_1e21_V_per_m2": -4.94, "asymmetry": 0.35, "isotope": "43Ca", "quadrupole_coupling_size_MHz": 4.87, "highest_NQR_line_MHz": 1.03}, "Ca2": {"Vzz_1e21_V_per_m2": -4.97, "asymmetry": 0.16, "isotope": "43Ca", "quadrupole_coupling_size_MHz": 4.9, "highest_NQR_line_MHz": 1.05}, "Fe": {"Vzz_1e21_V_per_m2": -10.5, "asymmetry": 0.38}, "Al1": {"Vzz_1e21_V_per_m2": 1.64, "asymmetry": 0.59, "Vzz_axis": "towards a neighbouring O", "isotope": "27Al", "quadrupole_coupling_size_MHz": 5.82, "highest_NQR_line_MHz": 1.65}, "Al2": {"Vzz_1e21_V_per_m2": -3.16, "asymmetry": 0.35, "Vzz_axis": "towards a neighbouring O", "isotope": "27Al", "quadrupole_coupling_size_MHz": 11.2, "highest_NQR_line_MHz": 3.28}, "H": {"Vzz_1e21_V_per_m2": 3.68, "asymmetry": 0.03, "isotope": "2H", "quadrupole_coupling_size_MHz": 0.254, "highest_NQR_line_MHz": 0.193}, "Si1": {"Vzz_1e21_V_per_m2": -3.16, "asymmetry": 0.72}, "Si2": {"Vzz_1e21_V_per_m2": 2.43, "asymmetry": 0.61}, "Si3": {"Vzz_1e21_V_per_m2": 1.65, "asymmetry": 0.09}, "O1": {"Vzz_1e21_V_per_m2": -1.84, "asymmetry": 0.47, "isotope": "17O", "quadrupole_coupling_size_MHz": 1.14, "highest_NQR_line_MHz": 0.328}, "O2": {"Vzz_1e21_V_per_m2": 11.6, "asymmetry": 0.35, "isotope": "17O", "quadrupole_coupling_size_MHz": 7.2, "highest_NQR_line_MHz": 2.11}, "O3": {"Vzz_1e21_V_per_m2": 3.87, "asymmetry": 0.46, "isotope": "17O", "quadrupole_coupling_size_MHz": 2.4, "highest_NQR_line_MHz": 0.692}, "O4": {"Vzz_1e21_V_per_m2": 5.19, "asymmetry": 0.45, "isotope": "17O", "quadrupole_coupling_size_MHz": 3.21, "highest_NQR_line_MHz": 0.93}, "O5": {"Vzz_1e21_V_per_m2": 7.92, "asymmetry": 0.03, "isotope": "17O", "quadrupole_coupling_size_MHz": 4.91, "highest_NQR_line_MHz": 1.47}, "O6": {"Vzz_1e21_V_per_m2": 6.22, "asymmetry": 0.9, "isotope": "17O", "quadrupole_coupling_size_MHz": 3.85, "highest_NQR_line_MHz": 1.04}, "O7": {"Vzz_1e21_V_per_m2": 5.65, "asymmetry": 0.74, "isotope": "17O", "quadrupole_coupling_size_MHz": 3.5, "highest_NQR_line_MHz": 0.967}, "O8": {"Vzz_1e21_V_per_m2": 5.14, "asymmetry": 0.18, "isotope": "17O", "quadrupole_coupling_size_MHz": 3.18, "highest_NQR_line_MHz": 0.948}, "O9": {"Vzz_1e21_V_per_m2": 4.89, "asymmetry": 0.55, "isotope": "17O", "quadrupole_coupling_size_MHz": 3.03, "highest_NQR_line_MHz": 0.863}, "O10": {"Vzz_1e21_V_per_m2": 5.4, "asymmetry": 0.67, "isotope": "17O", "quadrupole_coupling_size_MHz": 3.34, "highest_NQR_line_MHz": 0.934}}}, "structure": {"cell": {"a": 8.909, "b": 5.651, "c": 10.154, "beta": 115.4}, "sites": [["Ca", "2e", 0.2467, 0.25, 0.3506], ["Ca", "2e", 0.3945, 0.25, 0.0743], ["Fe", "2e", 0.2951, 0.25, 0.7247], ["Al", "2a", 0, 0, 0], ["Al", "2c", 0, 0, 0.5], ["H", "2e", 0.0562, 0.25, 0.8269], ["Si", "2e", 0.6605, 0.25, 0.4521], ["Si", "2e", 0.6862, 0.25, 0.7742], ["Si", "2e", 0.8158, 0.25, 0.1806], ["O", "2e", 0.0515, 0.25, 0.6285], ["O", "2e", 0.0858, 0.25, 0.9311], ["O", "2e", 0.486, 0.25, 0.3164], ["O", "2e", 0.5309, 0.25, 0.8137], ["O", "2e", 0.6211, 0.25, 0.5964], ["O", "2e", 0.9302, 0.25, 0.09], ["O", "2e", 0.9574, 0.25, 0.3537], ["O", "4f", 0.2019, 0.5143, 0.1636], ["O", "4f", 0.2329, 0.507, 0.5392], ["O", "4f", 0.3051, 0.5191, 0.8573]], "relaxed_in": "r²SCAN+U (U = 2.5 eV on Fe)", "starting_structure": "a calculated one from the Materials Project"}, "ground_state": {"method": "r²SCAN+U", "program": "dft", "energy_above_hull_meV_per_atom": 0, "magnetic_order": "antiferromagnetic"}, "notes_on_the_results": {"notes": ["By Löwdin's projections, Al1's p orbital along the axis of Vzz holds 0.40 electrons, and the two across it 0.42 each on average; Al2's p orbital along the axis of Vzz holds 0.44 electrons, and the two across it 0.42 each on average. These counts move charge from anions to cations, so they compare only between sites with like neighbours, and to about 0.03 electron. In our tests an imbalance of under 0.2 electron followed the gradient poorly.", "Where the asymmetry is near 1, Vzz's sign and axis say little."]}, "run_times": {"this_property": ["r²SCAN+U single point with electric field gradients (88 atoms, 48 k-points, spin-polarised): 3.4 min on 16 vCPUs (AMD EPYC).", "r²SCAN+U single point (88 atoms, 48 k-points, spin-polarised): 4.2 min on 16 vCPUs (AMD EPYC).", "Together these used 2.0 vCPU-hours."]}}